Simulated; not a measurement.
{"formula": "Bi2InNbO7", "space_group": "Imma", "property": "Bader charges", "method": {"name": "r²SCAN, with Bader's analysis of the density", "program": "our DFT code", "known_error": "In our tests on over 100 crystals, our DFT code's and VASP's mean charges of an element differed by 0.01 e in the median, and by about 0.3 e at most, in perchlorates, where our DFT code's match a calculation with all the electrons."}, "notes": ["A Bader charge is not an oxidation state: in a salt it's usually smaller, and in an alloy it also counts how the atoms share the space.", "Our own script averages the atoms' charges, and gives any maximum of the density on a bond between two like atoms of a non-metal or metalloid to those atoms.", "The values leave out spin–orbit coupling.", "The remaining notes are on the crystal's structure and ground state.", "The gap of an oxide of Zn, Cd, In or tetravalent Sn in r²SCAN is often half the real one.", "With spin–orbit coupling a gap in r²SCAN is usually too narrow, so it needn't be nearer the real one than the gap without."], "values": {"mean_charges_e": {"Bi": 2.01, "In": 1.99, "Nb": 2.91, "O": -1.27}, "mean_basin_volumes_Å3": {"Bi": 17.5, "In": 12.0, "Nb": 8.9, "O": 13.6}}, "structure": {"cell": {"a": 7.479, "b": 7.578, "c": 10.682}, "sites": [["Bi", "4a", 0, 0, 0], ["Bi", "4c", 0.25, 0.25, 0.25], ["In", "4d", 0.25, 0.25, 0.75], ["Nb", "4b", 0, 0, 0.5], ["O", "4e", 0, 0.25, 0.1295], ["O", "4e", 0, 0.25, 0.4518], ["O", "4e", 0, 0.25, 0.8492], ["O", "16j", 0.1955, 0.0259, 0.6256]], "relaxed_in": "r²SCAN", "starting_structure": "a calculated one from the Materials Project"}, "ground_state": {"method": "r²SCAN", "program": "our DFT code", "energy_above_hull_meV_per_atom": 58, "magnetic_order": "none"}, "run_times": {"this_property": ["Our DFT code, r²SCAN single point with Bader charges (22 atoms, 5×5×5 k-mesh): 26 s on 4 vCPUs (AMD EPYC)."]}}